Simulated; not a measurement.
{"material": "A free film of polar orthorhombic (Pca2₁) Hf0.5Zr0.5O2 with (111) faces, 5 layers of cations thick, in a 1×2 cell, at its crystal's own lattice, with 1 × (OH⁻ added on the polarisation's positive face and H⁺ added on its negative one) in the cell", "series": ["A free film of polar orthorhombic (Pca2₁) Hf0.5Zr0.5O2 with (111) faces, 5 layers of cations thick, in a 1×2 cell, at its crystal's own lattice. What changes is what cancels the polarisation's bound charge.", "A free film of a compound in the phase polar orthorhombic (Pca2₁) with (111) faces, 5 layers of cations thick, in a 1×2 cell, at its crystal's own lattice, with 1 × (OH⁻ added on the polarisation's positive face and H⁺ added on its negative one) in the cell. What changes is the compound.", "A free film of polar orthorhombic (Pca2₁) Hf0.5Zr0.5O2 with (111) faces, 5 layers of cations thick, in a 1×2 cell, at its crystal's own lattice, with n × (OH⁻ added on the polarisation's positive face and H⁺ added on its negative one) in the cell. What changes is the number n."], "method": "Plane-wave PAW DFT in VASP 6.6.1, with static nuclei and a 600 eV cutoff, on a neutral periodic film of Zr20Hf20O81H2 with 14 Å of vacuum and a dipole correction. It was cut from the crystal's r²SCAN+rVV10 structure (indexed on a cell of 5.248, 5.039 and 5.061 Å at 90.0°, 90.2° and 90.0°), with a face of 7.142 × 14.551 Å at 60.9°. Hf and Zr fill alternate planes, which cross the film. Energies are on a 1×1 k-mesh that is shifted off Γ. Levels are on a 2×1 one with Γ, which can miss a band's edge, and so are HSE06's energies, as differences from r²SCAN+rVV10's. One-shot HSE06 is HSE06's energy and levels on r²SCAN+rVV10's orbitals, without self-consistency. There is no vibrational energy, substrate or electrode. The learned potential PET-MAD, with an electrostatic term of ours, relaxed 792 arrangements of a face on 1 cut of the crystal, with the inside held, and then 48 whole films. With its steps, r²SCAN+rVV10 relaxed 5 structures, and this is the lowest that keeps the phase. The others ended +0.00, +0.13, +0.19 and +0.35 eV from it. No larger cell was searched, and no other phase unless the film fell into it. Its cations were cut only as they can be in the face's smallest cell. Every atom was free, with no symmetry. The other functionals' values are single points on that structure and on its crystal's. By our own marks, a film keeps its phase if at most a twentieth of its middle layers' bonds break, as few are new, and as vectors they lie within 0.35 Å of the crystal's on average. A bond that moves by over 1.2 Å counts as broken.", "known_errors": ["We have no measured energy for this sort of ending.", "The crystals' ionisation energies in HSE06, one-shot or self-consistent, against 9 from photoemission on oxides and GaN: 7% off on average (our mark is 10%), and 3 are too large in size; the changes between them are 71% off (mark 50%), and 24 of 27 go the right way. This missed our marks.", "A search with twice the effort, from another seed, found a lower form, by over 0.02 J/m², in 3 of 34 films with an ending or moved ions that keep their phase. The largest gain was 0.09 J/m², or 8% of their mean surface energy.", "The records give the forms so found, but a film with no such start may have missed as much.", "With hydrogen on the faces, the levels depend on which of several nearly tied arrangements is lowest. In 33 of our first 94 watered films with several forms, those within 0.1 eV of each other differed by over 0.5 eV in the vacuum's step, and by up to 1.9 eV, or 30% of an ionisation energy.", "In PBEsol, Quantum ESPRESSO's energies for each area differ from VASP's by 1.1% on average, in 82 of our bare films.", "On average over the 306 of our bare Hf0.5Zr0.5O2 films that had both, one-shot HSE06 differs from self-consistent HSE06 by 0.2% in the energy for each area, +0.05 eV (+0.6%) in the ionisation energy and +0.13 eV (+2.4%) in the gap."], "doubts": ["Some of these results are doubtful; see the notes after them."], "thickness_at_the_crystal's_density_nm": 1.47, "r²SCAN+rVV10_phase": "Of the 106 bonds that its middle has as cut, it has broken 0, and it has made 0 new. As vectors they lie 0.05 Å from the crystal's. The coordination there is 6.8. So it keeps its phase.", "energies": {"about": "The film's energy over that of its crystal and the gases, for the area of its two faces, so it's their mean. The cell takes up 1 H2O, as free molecules at 0 K.", "excess_energy_J_per_m2": {"r²SCAN+rVV10": 1.414, "r²SCAN": 1.182, "PBEsol": 1.131, "LDA": 1.337, "one-shot HSE06": 1.088, "spread_as_percent_of_the_main_value": 23}, "the_compound's_usual_phase": "monoclinic (P2₁/c)", "the_film's_energy_over_that_phase's_crystal_and_the_gases_meV_per_cation": {"r²SCAN+rVV10": 439.2, "r²SCAN": 389.6, "PBEsol": 375.5, "LDA": 421.9, "one-shot HSE06": 374.2}, "its_own_crystal's_part_of_that_meV_per_cation": {"r²SCAN+rVV10": 38.7, "r²SCAN": 54.6, "PBEsol": 55.2, "LDA": 43.3, "one-shot HSE06": 66.1}, "energy_of_the_change_from_the_bare_film_eV": {"for": "each pair of charges", "r²SCAN+rVV10": -2.815, "r²SCAN": -2.62, "PBEsol": -2.489, "LDA": -2.876, "one-shot HSE06": -2.354, "methods_agree_on_the_sign": "yes"}}, "r²SCAN+rVV10_stress": {"about": "The film's stress beyond its crystal's, as the mean of its two faces. It's positive where a face would shrink, and x is along the cell's first axis.", "excess_stress_N_per_m": {"xx": 4.31, "yy": 3.2, "xy": 0.2}}, "r²SCAN+rVV10_polarisation": {"the_crystal's_bound_charge_by_formal_charges": "1.73 e on each face of the cell (31 μC/cm²), positive on the bottom", "opposite_charge_of_the_moved_ions_e": 1, "cations'_mean_shift_against_the_anions_along_x_y_and_the_normal_A": {"in_the_crystal": [0.204, -0.127, -0.16], "in_the_film's_middle": [0.202, -0.123, -0.118]}, "about_that_shift": "The film's is the crystal's, plus the mean change in each middle cation's offset from the centre of the 8 anions that are its nearest in the unstrained crystal. ", "that_shift_in_the_middle_along_the_crystal's_as_percent_of_it": 91}, "levels_eV": {"the_top's_vacuum_over_the_bottom's": {"r²SCAN+rVV10": 0.73, "r²SCAN": 0.73, "PBEsol": 0.65, "LDA": 0.66}, "about_the_edges": "Against the vacuum beside each face. The film's own edges are its last filled and first empty levels, wherever in the film they lie. The crystal's edges are those of the bulk, placed by the mean potential at the middle layers' cations, so they leave out surface states and confinement.", "the_film's_own_edges": {"r²SCAN+rVV10": {"top": {"ionisation_energy": 6.69, "electron_affinity": 3.16}, "bottom": {"ionisation_energy": 5.97, "electron_affinity": 2.43}, "gap": 3.53}, "one-shot HSE06": {"top": {"ionisation_energy": 7.43, "electron_affinity": 2.68}, "bottom": {"ionisation_energy": 6.71, "electron_affinity": 1.96}, "gap": 4.75}}, "the_crystal's_edges": {"r²SCAN+rVV10": {"top": {"ionisation_energy": 7.34, "electron_affinity": 2.79}, "bottom": {"ionisation_energy": 6.62, "electron_affinity": 2.07}, "gap": 4.55}, "one-shot HSE06": {"top": {"ionisation_energy": 8.09, "electron_affinity": 2.31}, "bottom": {"ionisation_energy": 7.37, "electron_affinity": 1.59}, "gap": 5.78}}, "change_in_the_crystal's_ionisation_energy_from_the_bare_film_as_the_faces'_mean": {"r²SCAN+rVV10": -0.33, "one-shot HSE06": -0.33, "methods_agree_on_the_sign": "yes"}}, "r²SCAN+rVV10_structure": {"about": "Coordinations are Hoppe's effective ones, with their weighted bond lengths. An anion's charge is Bader's, with its hydrogens'. A face's anions are those down to 1.2 Å under its outer layer of cations.", "space_group_within_0.05_A": "P1", "its_cut_leaves_two_like_faces": false, "the_crystal": {"coordination": 6.8, "bond_A": 2.139, "bader_charge_e": 2.67, "anions": ["8 O on 3 cations at 2.11 Å, -1.33 e", "8 O on 4 cations at 2.18 Å, -1.35 e"]}, "layers_of_cations_from_the_top": {"coordination": [5.8, 6.7, 6.8, 6.7, 5.8], "bond_A": [2.118, 2.137, 2.137, 2.135, 2.129], "bader_charge_e": [2.65, 2.68, 2.68, 2.67, 2.64]}, "spacings_between_them_A": [2.943, 2.955, 2.952, 2.963], "their_changes_from_the_crystal's_percent": [-0.2, 0.2, 0.1, 0.5], "each_face's_anions_and_any_foreign_ones_inside": {"top": ["3 O on 2 cations at 1.99 Å, -1.26 e", "8 O on 3 cations at 2.15 Å, -1.34 e", "4 O on 4 cations at 2.19 Å, -1.33 e", "1 OH on 2 cations at 2.20 Å, -0.71 e"], "bottom": ["2 O on 2 cations at 2.02 Å, -1.28 e", "8 O on 3 cations at 2.18 Å, -1.34 e", "4 O on 4 cations at 2.19 Å, -1.35 e", "1 OH on 2 cations at 2.28 Å, -0.69 e"]}, "cell_A": [[7.142, 0.0, 0.0], [7.083, 12.71, 0.0], [0.0, 0.0, 30.0]], "fractional_positions": {"H": "0.2835 0.1545 0.7664; 0.3905 0.9162 0.2336", "O": "0.2445 0.1356 0.7387; 0.2574 0.6412 0.7338; 0.7369 0.9872 0.7268; 0.7456 0.4811 0.7264; 0.3090 0.9334 0.7205; 0.3074 0.4327 0.7201; 0.7995 0.6670 0.7188; 0.7949 0.1697 0.7183; 0.1414 0.3225 0.7010; 0.1338 0.8293 0.6984; 0.6711 0.8427 0.6776; 0.6706 0.3427 0.6763; 0.1297 0.0940 0.6660; 0.1227 0.5909 0.6637; 0.5098 0.1376 0.6637; 0.5175 0.6378 0.6629; 0.9295 0.9820 0.6374; 0.9301 0.4778 0.6374; 0.4008 0.8269 0.6280; 0.3997 0.3264 0.6273; 0.9881 0.7721 0.6239; 0.9865 0.2731 0.6238; 0.4745 0.9977 0.6205; 0.4725 0.4996 0.6197; 0.7996 0.1720 0.6006; 0.8002 0.6712 0.5995; 0.3303 0.1812 0.5780; 0.3323 0.6822 0.5777; 0.7919 0.9333 0.5686; 0.7922 0.4326 0.5679; 0.1768 0.9772 0.5647; 0.1765 0.4770 0.5641; 0.5850 0.3219 0.5390; 0.5860 0.8223 0.5389; 0.0560 0.1704 0.5289; 0.0561 0.6715 0.5285; 0.6466 0.1146 0.5259; 0.6472 0.6143 0.5252; 0.1334 0.8400 0.5220; 0.1348 0.3393 0.5215; 0.4588 0.0132 0.5031; 0.4592 0.5133 0.5017; 0.9910 0.0218 0.4798; 0.9926 0.5223 0.4798; 0.4483 0.7742 0.4696; 0.4501 0.2733 0.4693; 0.8340 0.3204 0.4662; 0.8284 0.8224 0.4651; 0.2418 0.6638 0.4401; 0.2492 0.1612 0.4399; 0.7131 0.5145 0.4313; 0.7102 0.0145 0.4309; 0.3107 0.9562 0.4277; 0.3083 0.4555 0.4272; 0.7952 0.1809 0.4234; 0.7938 0.6825 0.4232; 0.1153 0.8554 0.4067; 0.1187 0.3547 0.4054; 0.6541 0.3633 0.3817; 0.6524 0.8636 0.3784; 0.1053 0.6158 0.3704; 0.1080 0.1140 0.3702; 0.4948 0.6629 0.3668; 0.4944 0.1616 0.3657; 0.8981 0.5047 0.3437; 0.8916 0.0080 0.3431; 0.3497 0.8640 0.3372; 0.3707 0.3571 0.3335; 0.9723 0.2939 0.3314; 0.4494 0.5238 0.3274; 0.9767 0.7949 0.3270; 0.4474 0.0243 0.3234; 0.7723 0.6972 0.2982; 0.7489 0.2122 0.2941; 0.3033 0.2054 0.2783; 0.3147 0.6953 0.2778; 0.7674 0.4515 0.2744; 0.7683 0.9531 0.2721; 0.1403 0.5037 0.2707; 0.0835 0.0271 0.2704; 0.4438 0.8595 0.2548", "Hf": "0.9844 0.9994 0.7015; 0.9835 0.4995 0.7014; 0.9983 0.7300 0.6962; 0.9832 0.2384 0.6941; 0.6662 0.8383 0.6034; 0.6622 0.3416 0.6032; 0.6476 0.0845 0.6011; 0.6494 0.5834 0.6009; 0.3255 0.1787 0.5048; 0.3249 0.6802 0.5047; 0.3113 0.9241 0.5013; 0.3129 0.4233 0.5011; 0.9832 0.5219 0.4069; 0.9837 0.0197 0.4061; 0.9757 0.2635 0.4041; 0.9687 0.7675 0.4015; 0.6527 0.3652 0.3128; 0.6441 0.8642 0.3059; 0.6211 0.6057 0.3044; 0.6311 0.1031 0.3029", "Zr": "0.4640 0.5193 0.6980; 0.4766 0.0089 0.6946; 0.4710 0.7745 0.6944; 0.4739 0.2755 0.6932; 0.1433 0.1075 0.5968; 0.1457 0.6078 0.5963; 0.1313 0.8539 0.5939; 0.1312 0.3541 0.5931; 0.8012 0.9504 0.4989; 0.8022 0.4512 0.4988; 0.7904 0.1954 0.4957; 0.7903 0.6968 0.4955; 0.4586 0.7935 0.4002; 0.4587 0.2910 0.3999; 0.4477 0.5397 0.3988; 0.4533 0.0360 0.3959; 0.1256 0.6312 0.3026; 0.1216 0.1358 0.3026; 0.1046 0.3875 0.2985; 0.1214 0.8872 0.2937"}}, "notes_on_the_results": {"doubts": ["By formal charges, the crystal's polarisation and any moved ions leave over 11 μC/cm² on each face. So its energy and stress include those of the field and the changed polarisation throughout it, and aren't its faces' own."]}, "run_times": ["a crystal's r²SCAN+rVV10 relaxation in VASP, with steps from PET-MAD, 2 runs (12 atoms): 255 to 281 s each on 16 vCPUs (AMD EPYC, Intel Xeon).", "a search of the faces with the learned potential PET-MAD, 5 runs (60 to 123 atoms): 336 to 1,260 s each on 16 vCPUs (AMD EPYC).", "a film's r²SCAN+rVV10 relaxation in VASP, with steps from PET-MAD, 6 runs (123 atoms): 711 to 2,117 s each on 32 vCPUs (AMD EPYC).", "relaxations with the learned potential PET-MAD, 2 runs (60 to 123 atoms): 50 to 122 s each on 8 vCPUs (Intel Xeon).", "a film's single points in VASP, in r²SCAN+rVV10, r²SCAN, PBEsol and the LDA, with Bader's charges by critic2 (123 atoms): 2,437 s on 32 vCPUs (AMD EPYC).", "a film's one-shot HSE06 single point in VASP, after one in r²SCAN+rVV10 (123 atoms): 2,651 s on 32 vCPUs (AMD EPYC).", "a crystal's single points in VASP, in r²SCAN+rVV10, r²SCAN, PBEsol and the LDA, with Bader's charges by critic2, 2 runs (12 to 24 atoms): 248 to 515 s each on 8 vCPUs (AMD EPYC).", "a crystal's one-shot HSE06 single point in VASP, after one in r²SCAN+rVV10 (24 atoms): 359 s on 16 vCPUs (AMD EPYC).", "a crystal's single points in VASP, in r²SCAN+rVV10, r²SCAN, PBEsol and the LDA, with Bader's charges by critic2, 2 runs (12 atoms): 169 to 322 s each on 16 vCPUs (AMD EPYC).", "a crystal's one-shot HSE06 single point in VASP, after one in r²SCAN+rVV10, 3 runs (12 atoms): 174 to 248 s each on 8 vCPUs (AMD EPYC).", "a film's r²SCAN+rVV10 relaxation in VASP, with steps from PET-MAD, 3 runs (60 atoms): 711 to 950 s each on 16 vCPUs (AMD EPYC).", "a film's single points in VASP, in r²SCAN+rVV10, r²SCAN, PBEsol and the LDA, with Bader's charges by critic2 (60 atoms): 1,193 s on 16 vCPUs (AMD EPYC).", "a film's one-shot HSE06 single point in VASP, after one in r²SCAN+rVV10 (60 atoms): 1,183 s on 16 vCPUs (Intel Xeon).", "a molecule's r²SCAN+rVV10 relaxation in VASP, and its single points in the other functionals (3 atoms): 457 s on 16 vCPUs (AMD EPYC)."]}